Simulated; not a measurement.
{"formula": "Ba3Mg3Zn2", "space_group": "Cmcm", "property": "Bader charges", "method": {"name": "r²SCAN, with Bader's analysis of the density", "program": "our DFT code", "known_error": "In our tests on over 100 crystals, our DFT code's and VASP's mean charges of an element differed by 0.01 e in the median, and by about 0.3 e at most, in perchlorates, where our DFT code's match a calculation with all the electrons."}, "notes": ["Sites are numbered by element in the order of the structure's list, and are given only where an element's atoms differ by 0.05 e or more.", "A Bader charge is not an oxidation state: in a salt it's usually smaller, and in an alloy it also counts how the atoms share the space.", "Our own script averages the atoms' charges, and gives any maximum of the density on a bond between two like atoms of a non-metal or metalloid to those atoms."], "caution": "Some of these results are doubtful; see the notes after them.", "values": {"mean_charges_e": null}, "structure": {"cell": {"a": 5.593, "b": 12.373, "c": 15.262}, "sites": [["Ba", "4c", 0, 0.0482, 0.25], ["Ba", "8f", 0, 0.1625, 0.5313], ["Mg", "4c", 0, 0.7279, 0.25], ["Mg", "8f", 0, 0.4691, 0.5991], ["Zn", "8f", 0, 0.3198, 0.1693]], "relaxed_in": "r²SCAN", "starting_structure": "a calculated one from the Alexandria database"}, "ground_state": {"method": "r²SCAN", "program": "our DFT code", "energy_above_hull_meV_per_atom": 110, "magnetic_order": "ferromagnetic", "kind_of_order_is_decided_in_this_method": false}, "notes_on_the_results": {"notes": ["A run for this analysis departs from the ground state's: a moment differs by 1.31 μB. So one of the two isn't converged, or they are in different states. For that reason its figures, which follow, don't count as the crystal's values.", "Bader charges, in e, as each element's mean: Ba +0.91, Mg −0.07 and Zn −1.26.", "Where an element's atoms differ, their charges by site are: Ba1 +0.97, Ba2 +0.88, Mg1 +0.38 and Mg2 −0.29.", "The atoms' regions have mean volumes, in Å³, of: Ba 33.7, Mg 29.7 and Zn 36.9.", "The remaining notes are on the crystal's structure and ground state.", "The magnetic order is undecided, since a rougher run with opposed spins, which are slight within the atomic spheres, ended near or below parallel spins and wasn't followed up. DFT often gives a metal weak moments that the real one lacks, so this one's may not be real."]}, "run_times": {"this_property": ["Our DFT code, r²SCAN single point with Bader charges, 2 runs (16 atoms, 160 k-points, spin-polarised): 2.2 to 3.9 min each on 16 vCPUs (Intel Xeon)."]}}